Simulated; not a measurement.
{"formula": "Mg4AgAl", "space_group": "I422", "property": "Bader charges", "method": {"name": "r²SCAN, with Bader's analysis of the density", "program": "our DFT code", "known_error": "In our tests on over 100 crystals, our DFT code's and VASP's mean charges of an element differed by 0.01 e in the median, and by about 0.3 e at most, in perchlorates, where our DFT code's match a calculation with all the electrons."}, "notes": ["A Bader charge is not an oxidation state: in a salt it's usually smaller, and in an alloy it also counts how the atoms share the space.", "Our own script averages the atoms' charges, and gives any maximum of the density on a bond between two like atoms of a non-metal or metalloid to those atoms.", "Electrons between the atoms, as in an electride, count as an atom's unless the density has a maximum there."], "structure": {"cell": {"a": 6.799, "c": 5.347}, "sites": [["Mg", "8j", 0.3396, 0.8396, 0.25], ["Ag", "2a", 0, 0, 0], ["Al", "2b", 0, 0, 0.5]], "relaxed_in": "r²SCAN", "starting_structure": "a calculated one from the Alexandria database"}, "values": {"mean_charges_e": {"Mg": 1.17, "Ag": -2.81, "Al": -1.88}, "mean_basin_volumes_Å3": {"Mg": 11.2, "Ag": 41.2, "Al": 37.6}}, "ground_state": {"method": "r²SCAN", "program": "our DFT code", "energy_above_hull_meV_per_atom": 31, "magnetic_order": "none"}, "run_times": {"this_property": ["Our DFT code, r²SCAN single point with Bader charges (6 atoms, 720 k-points): 18 s on 4 vCPUs (AMD EPYC)."]}}